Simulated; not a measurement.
{"formula": "Mn2TaSe6", "space_group": "C2/m", "property": "relaxed structure and formation energy", "method": {"name": "r²SCAN+rVV10", "program": "dft", "known_error": "On layered crystals in our tests, it missed measured formation enthalpies by 0.08 eV per atom and volumes by 1.9% on average. Its competing phases and elements may have used any of our builds. Put on one zero, their energies agreed within 0.13 meV per atom in nine of ten, but about one magnetic run in fifty ended in another state."}, "notes": ["The values with spin–orbit coupling rest on a further run, with no atom moved and the spins started along c. All the others leave it out.", "The hull is built from a list of measured and predicted phases of these elements, in the same method. Most of those were relaxed by a learned potential and then loosely by DFT, which in a few left the potential's cell as it was.", "In our tests the cohesive energies of 22 transition metals missed by 0.4 eV per atom on average, and a compound carries its elements' errors in proportion.", "The states at the Fermi level are averaged over about 0.1 eV.", "A label such as Se1 counts that element's sites, in the structure's order.", "The formation energy is relative to antiferromagnetic δ-Mn (lower in r²SCAN+rVV10 than its usual form), bcc Ta and trigonal Se.", "Without a U, r²SCAN+rVV10 can turn an insulating sulfide or selenide with moments into a metal, as r²SCAN did GaV₄S₈ in our tests, though most such metals had no gap in HSE06 either.", "r²SCAN+rVV10 can give a metal moments that are too large, or that the real one lacks, and can choose the wrong order."], "values": {"formation_energy_eV_per_atom": -0.749, "energy_above_hull_meV_per_atom": 25, "cohesive_energy_eV_per_atom": 4.25, "band_gap_eV": 0.0, "states_at_fermi_level_per_eV_per_atom": 0.35, "unenhanced_sommerfeld_coefficient_mJ_per_K2_per_mol_of_atoms": 0.83, "density_g_per_cm3": 6.44, "volume_Å3_per_atom": 21.92, "magnetic_order": "ferromagnetic", "kind_of_order_is_decided_in_this_method": true, "net_moment_μB_per_formula_unit": 6.83, "formation_energy_with_spin_orbit_eV_per_atom": -0.748, "band_gap_with_spin_orbit_eV": 0.0, "states_at_fermi_level_with_spin_orbit_per_eV_per_atom": 0.37, "dimensions_of_bonding": 2, "is_polar": false, "nearest_neighbours_Å": {"Mn–Se": 2.48, "Ta–Se": 2.55}, "neighbours": {"Mn": "6 Se at 2.48 to 2.55 Å [MnSe₆ octahedron]", "Ta": "6 Se (2 at 2.55 and 4 at 2.58 Å) [TaSe₆ octahedron]", "Se1": "2 Mn at 2.54 Å and 1 Ta at 2.55 Å", "Se2": "3 Mn (1 at 2.48 and 2 at 2.51 Å)", "Se3": "1 Mn at 2.55 Å and 2 Ta at 2.58 Å"}, "shortest_distances_of_other_pairs_Å": {"Mn–Mn": 3.56, "Ta–Ta": 3.57, "Mn–Ta": 3.57}, "lowest_mixture_of_other_formulas": [{"formula": "TaSe3", "space_group": "P2_1/m", "share_of_atoms": 0.444, "formation_energy_eV_per_atom": -0.762, "structure_is_from": "the Materials Project"}, {"formula": "MnSe2", "space_group": "P-3m1", "share_of_atoms": 0.333, "formation_energy_eV_per_atom": -0.685, "structure_is_by_analogy": true}, {"formula": "MnSe", "space_group": "P6_3/mmc", "share_of_atoms": 0.222, "formation_energy_eV_per_atom": -0.93, "structure_is_from": "the Materials Project"}], "energy_above_that_mixture_meV_per_atom": 25}, "structure": {"cell": {"a": 13.435, "b": 3.567, "c": 8.583, "beta": 106.46}, "sites": [["Mn", "4i", 0.3328, 0, 0.6665], ["Ta", "2a", 0, 0, 0], ["Se", "4i", 0.0288, 0, 0.3069], ["Se", "4i", 0.3029, 0, 0.3679], ["Se", "4i", 0.3567, 0, 0.9718]], "relaxed_in": "r²SCAN+rVV10", "before_relaxation": {"source": "a calculated one, made by putting other elements into a structure from the Materials Project or the Crystallography Open Database and relaxing it with the learned potential PET-OMat", "space_group": "C2/m", "cell": {"a": 14.874, "b": 3.483, "c": 9.042, "beta": 115.67}, "sites": [["Mn", "4i", 0.3384, 0, 0.6742], ["Ta", "2a", 0, 0, 0], ["Se", "4i", 0.039, 0, 0.3083], ["Se", "4i", 0.2889, 0, 0.3775], ["Se", "4i", 0.3615, 0, 0.9612]]}}, "notes_on_the_results": {"notes": ["DFT reaches this structure both by itself and after a learned potential has taken the relaxation's first steps. No distortion of lower symmetry was looked for, except any that an order of spins or orbitals brings, so the crystal may be unstable against one.", "Through its 6 Se, Mn shares edges with 4 Mn and 2 Ta. Through its 6 Se, Ta shares edges with 4 Mn and 2 Ta.", "The strongest bonds, judged by their lengths, form layers, and the shortest contact between those is Se–Se at 3.52 Å.", "The MnSe₂ in the mixture lies 50 meV per atom below a measured form, which is in space group Pa-3 (COD 1010097)."]}, "run_times": {"relaxation_and_ground_state": ["r²SCAN+rVV10 single point, 2 runs (9 atoms, spin-polarised): 13 s (54 k-points) and 23 s (60 k-points) on 4 vCPUs.", "r²SCAN+rVV10 relaxation, 3 runs (9 atoms, spin-polarised): from 24 s (180 k-points, 10 steps) to 31 s (480 k-points, 4 steps) on 16 vCPUs (AMD EPYC), summing to 84 s.", "r²SCAN+rVV10 relaxation, 3 runs (9 atoms, spin-polarised): from 3 s (96 k-points, 2 steps) to 5 s (81 k-points, 8 steps) on one H100 GPU, summing to 12 s.", "r²SCAN+rVV10 single point, 24 runs (spin-polarised, light settings): from 8 s (9 atoms, 240 k-points) to 48 s (36 atoms, 96 k-points) on 16 vCPUs (AMD EPYC), summing to 7.5 min.", "r²SCAN+rVV10 relaxation, 6 runs (spin-polarised): from 61 s (18 atoms, 108 k-points, 7 steps) to 6.6 min (36 atoms, 90 k-points, 9 steps) on 16 vCPUs (AMD EPYC), summing to 16 min.", "r²SCAN+rVV10 single point with band energies (9 atoms, 640 k-points, bands at 320 k-points, spin-polarised): 26 s on 16 vCPUs (AMD EPYC).", "r²SCAN+rVV10 single point with density of states (9 atoms, 135 k-points, 1,080-point k-mesh for the density of states, spin-polarised): 17 s on 16 vCPUs (AMD EPYC).", "r²SCAN+rVV10+SOC single point with density of states (9 atoms, 135 k-points, 1,080-point k-mesh for the density of states): 6.1 min on 16 vCPUs (Intel Xeon).", "Together these used 8.5 vCPU-hours and 12 s of an H100."]}}